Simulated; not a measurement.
{"material": "amorphous SiO₂/largely crystalline HfO₂ with an oxide layer of 75% Li and 25% Ba", "family": "dipole layers between amorphous silica and largely crystalline hafnia", "design": {"dopant": "Li", "codopant": "Ba", "share": 25}, "added_cations_1e14_per_cm2": {"Ba": 1.81, "Li": 5.44}, "method": "Learned potentials made this structure. NEP89 quenched the two films, and PET-MAD relaxed them, and then, with every mass set to 25 u, melted the middle of the stack at 5000 K, held it at 3200 K for 4.5 ps, cooled it to 1400 K in 9 ps and then to 100 K, and relaxed it. r²SCAN at 500 eV (PAW, Γ point, dipole correction) then relaxed it for up to 12 steps, towards 0.12 eV/Å. Atoms tagged 0 stayed where the potentials put them, and those tagged 2 moved as one body. The undoped stacks' and crystalline oxides' values were calculated beforehand in the DFT code, with the same PAW files. A threshold shift is the vacuum step of a blank, which is the same stack with a layer of HfO₂, less this stack's.", "check_against_measurements": "This method missed its check: for six elements, differences between mean shifts were 0.32 V off, where 0.25 was allowed and predicting no change gives 0.44. That supports a large change's direction, and not its size. The other quantities are unchecked. No measured shift was compared for Ba. No measured shift was compared for Li.", "limits": "There is no silicon channel, gate metal or fixed charge, and the layer was put at the interface by hand. The potentials have no explicit long-range electrostatics. PET-MAD's energies favour large dipoles more than r²SCAN's do, so it probably exaggerates differences between layers. The slab's free faces can set its gap. The melt's height is fixed by an assumed volume for each oxide, which the added thickness mostly repeats.", "note": "This is one small glass. Its step scatters from glass to glass by 0.6 to 1.2 V, depending on the layer, so only the mean of many is a prediction. A state's shares are as the DFT code divides it among the atoms, and another division would give other shares.", "zero_of_the_shifts": "The blank only adds HfO₂ to HfO₂, which should shift nothing, yet its vacuum step lies 0.26 ± 0.05 V from that of the stack with no layer, for an unknown cause. So the zero of these shifts is unsure by about that much, and those from the blank were mostly more negative than the measured ones.", "threshold_shift_of_all_cells_V": {"mean": -1.077, "standard_error": 0.077, "cells": 126, "mean_from_the_stack_with_no_layer": -0.805}, "r2SCAN": {"vacuum_step_hafnia_less_silica_eV": -0.265, "slab_gap_eV": 4.271, "highest_filled_state_shares": {"O": 0.94, "Si": 0.0, "Hf": 0.06, "Li": 0.0, "Ba": 0.0}, "lowest_empty_state_shares": {"O": 0.67, "Si": 0.23, "Hf": 0.03, "Li": 0.05, "Ba": 0.01}, "threshold_shift_V": -1.117, "largest_force_left_eV_per_angstrom": 0.102, "dopants": {"Ba": {"effective_coordination_number": 4.97, "oxygen_bond_angstrom": 2.635, "share_of_its_oxygens_on_Si": 0.9, "share_of_its_oxygens_on_Hf": 0.2}, "Li": {"effective_coordination_number": 2.86, "oxygen_bond_angstrom": 1.953, "share_of_its_oxygens_on_Si": 0.71, "share_of_its_oxygens_on_Hf": 0.36}}, "Si_O_Si_bridges": 40, "oxygens_on_one_Si": 16, "O_O_bonds": 0}, "structure_from_the_learned_potentials": {"cell_angstrom": [10.5, 10.5, 28.0], "elements": "O O O O O O O O Si O Si O O O Si O Si O O Si O Si O O Si Si Si O O O Si O O O Si O Si O O O Si O O O O O O O O Si Si Si Si O Si O O O O Si O O Si O Si O Si O O O Si Si Hf O O Hf Hf O O O O Hf O O O O O Hf O Hf O O O O Hf O O Hf O Hf O Hf O O O O O O Hf O O O O Hf Hf Hf O Hf O O Hf O O O Hf O Hf O O O Hf Hf O O Hf O Hf O O O Hf O Hf O O Li O O Li Li Ba O Li Li Li Ba O", "tags": "0010101011011011001010000001111001010101011010001010001011110011101010112121222212122121111211212112121222112222121121221121221221221121111212111111111111111", "positions_angstrom": [[5.346, 7.885, 5.541], [6.791, 5.822, 5.942], [8.137, 9.964, 10.317], [0.037, 2.566, 6.757], [6.56, 6.485, 13.823], [3.437, 4.273, 8.176], [0.586, 1.84, 12.134], [1.665, 0.792, 5.789], [1.775, 1.463, 13.231], [5.543, 10.421, 10.931], [1.586, 2.216, 6.551], [7.248, 4.873, 10.036], [2.163, 8.272, 11.59], [2.336, 8.826, 7.287], [8.283, 0.887, 9.588], [1.574, 2.91, 9.979], [7.77, 0.373, 6.39], [4.191, 5.452, 5.917], [8.285, 3.958, 12.352], [1.474, 7.513, 7.764], [7.656, 1.936, 10.775], [8.383, 5.905, 6.211], [7.542, 0.557, 7.985], [5.347, 9.317, 7.737], [9.937, 8.491, 6.001], [5.214, 8.133, 8.852], [2.143, 9.734, 5.926], [9.611, 4.965, 10.161], [2.866, 2.656, 13.422], [3.851, 8.335, 9.664], [1.499, 9.725, 11.836], [5.153, 6.782, 7.937], [8.458, 3.424, 8.076], [5.84, 2.788, 12.288], [2.932, 2.97, 8.991], [2.607, 0.17, 12.647], [5.375, 6.476, 6.34], [7.078, 8.752, 12.396], [8.534, 5.994, 7.836], [3.3, 6.01, 11.078], [9.028, 3.075, 6.578], [7.829, 2.016, 13.893], [8.472, 6.552, 11.951], [8.937, 9.77, 6.091], [8.793, 7.796, 14.236], [9.098, 7.178, 5.464], [3.725, 9.862, 5.485], [1.899, 6.135, 6.984], [9.834, 1.421, 9.591], [8.52, 4.809, 8.947], [2.913, 6.114, 15.846], [2.922, 4.879, 6.745], [5.168, 9.394, 6.109], [10.449, 7.977, 7.456], [6.729, 9.364, 10.932], [0.84, 8.941, 5.222], [6.423, 8.107, 9.9], [1.368, 0.097, 10.431], [0.251, 9.437, 12.769], [0.706, 1.614, 10.484], [6.382, 10.398, 5.676], [2.355, 1.893, 7.937], [2.799, 7.333, 10.416], [4.153, 2.321, 9.799], [8.249, 1.911, 15.512], [8.192, 1.866, 5.882], [7.411, 2.56, 12.375], [2.261, 3.598, 5.953], [1.594, 7.18, 9.322], [8.988, 4.465, 5.726], [7.65, 7.428, 13.16], [8.369, 5.119, 11.257], [3.901, 2.442, 22.353], [6.9, 6.373, 17.076], [2.612, 4.195, 22.723], [5.535, 7.776, 17.575], [1.236, 4.194, 21.253], [0.114, 9.445, 20.956], [7.893, 5.938, 20.762], [7.888, 9.439, 20.762], [8.925, 3.083, 16.491], [3.898, 9.442, 22.354], [6.79, 4.181, 19.074], [5.367, 5.943, 20.955], [5.052, 7.692, 22.774], [6.764, 7.748, 19.184], [2.64, 9.443, 20.77], [5.368, 0.628, 17.402], [3.947, 4.093, 18.656], [0.17, 4.254, 17.247], [9.61, 6.02, 17.04], [7.858, 7.691, 22.714], [9.236, 0.872, 18.453], [6.918, 1.747, 16.519], [1.235, 7.695, 21.255], [9.248, 7.645, 19.007], [2.607, 0.693, 22.725], [2.855, 9.443, 18.673], [6.707, 0.806, 19.045], [3.904, 5.942, 22.351], [1.386, 1.189, 14.793], [6.487, 4.194, 21.248], [3.852, 1.999, 16.736], [10.298, 7.695, 22.778], [5.054, 4.193, 22.775], [2.61, 7.695, 22.726], [1.285, 2.38, 17.223], [1.449, 4.275, 19.039], [9.146, 9.442, 22.346], [2.643, 5.946, 20.769], [0.116, 2.445, 20.957], [5.362, 9.445, 20.958], [3.386, 4.73, 15.172], [9.148, 2.444, 22.346], [2.437, 2.918, 15.417], [0.203, 0.491, 17.09], [5.05, 0.694, 22.778], [2.854, 2.412, 18.644], [7.856, 0.695, 22.711], [10.296, 0.694, 22.775], [0.183, 7.656, 17.612], [9.318, 0.704, 15.546], [7.859, 4.196, 22.724], [6.709, 9.461, 17.214], [6.479, 0.694, 21.246], [7.89, 2.452, 20.763], [8.151, 9.492, 18.637], [0.119, 5.946, 20.962], [10.301, 4.192, 22.777], [1.466, 0.562, 19.031], [1.233, 0.694, 21.253], [9.148, 5.942, 22.349], [4.04, 0.687, 18.943], [2.457, 7.285, 14.879], [6.482, 7.694, 21.245], [1.727, 5.943, 17.062], [3.052, 5.817, 18.748], [4.066, 7.71, 19.018], [1.512, 7.7, 19.116], [2.642, 2.44, 20.771], [8.067, 5.891, 18.625], [5.364, 2.445, 20.957], [7.935, 2.591, 18.522], [9.555, 9.23, 17.146], [4.215, 9.444, 16.986], [9.417, 9.696, 14.088], [4.114, 6.462, 16.878], [0.836, 4.099, 15.358], [4.619, 1.299, 11.931], [5.832, 2.916, 10.287], [0.518, 6.808, 13.212], [1.528, 9.344, 17.027], [4.312, 0.397, 9.592], [7.765, 6.524, 15.454], [2.784, 9.037, 15.584], [4.655, 5.008, 12.9], [9.266, 4.113, 18.769]]}, "structure_after_r2SCAN": {"cell_angstrom": [10.5, 10.5, 28.0], "elements": "O O O O O O O O Si O Si O O O Si O Si O O Si O Si O O Si Si Si O O O Si O O O Si O Si O O O Si O O O O O O O O Si Si Si Si O Si O O O O Si O O Si O Si O Si O O O Si Si Hf O O Hf Hf O O O O Hf O O O O O Hf O Hf O O O O Hf O O Hf O Hf O Hf O O O O O O Hf O O O O Hf Hf Hf O Hf O O Hf O O O Hf O Hf O O O Hf Hf O O Hf O Hf O O O Hf O Hf O O Li O O Li Li Ba O Li Li Li Ba O", "tags": "0010101011011011001010000001111001010101011010001010001011110011101010112121222212122121111211212112121222112222121121221121221221221121111212111111111111111", "positions_angstrom": [[5.346, 7.885, 5.541], [6.791, 5.822, 5.942], [8.133, 10.039, 10.311], [0.037, 2.566, 6.757], [6.526, 6.605, 13.698], [3.437, 4.273, 8.176], [0.404, 1.874, 12.006], [1.665, 0.792, 5.789], [1.579, 1.576, 13.129], [5.522, 10.492, 10.774], [1.586, 2.216, 6.551], [7.191, 4.947, 9.942], [2.16, 8.368, 11.547], [2.336, 8.826, 7.287], [8.262, 0.933, 9.532], [1.568, 2.945, 9.953], [7.77, 0.373, 6.39], [4.191, 5.452, 5.917], [8.11, 4.098, 12.28], [1.474, 7.513, 7.764], [7.611, 2.053, 10.609], [8.383, 5.905, 6.211], [7.542, 0.557, 7.985], [5.347, 9.317, 7.737], [9.937, 8.491, 6.001], [5.214, 8.133, 8.852], [2.143, 9.734, 5.926], [9.561, 5.0, 10.184], [2.6, 2.84, 13.219], [3.843, 8.347, 9.632], [1.411, 9.781, 11.768], [5.153, 6.782, 7.937], [8.458, 3.424, 8.076], [5.685, 2.999, 11.935], [2.932, 2.97, 8.991], [2.423, 0.245, 12.681], [5.375, 6.476, 6.34], [7.012, 8.913, 12.374], [8.534, 5.994, 7.836], [3.262, 6.058, 11.056], [9.028, 3.075, 6.578], [7.48, 2.119, 13.63], [8.368, 6.712, 11.802], [8.937, 9.77, 6.091], [8.78, 7.893, 14.111], [9.098, 7.178, 5.464], [3.725, 9.862, 5.485], [1.899, 6.135, 6.984], [9.815, 1.444, 9.472], [8.52, 4.809, 8.947], [2.587, 6.548, 15.504], [2.922, 4.879, 6.745], [5.168, 9.394, 6.109], [10.449, 7.977, 7.456], [6.708, 9.448, 10.876], [0.84, 8.941, 5.222], [6.427, 8.137, 9.894], [1.377, 0.162, 10.353], [0.086, 9.473, 12.563], [0.658, 1.644, 10.39], [6.382, 10.398, 5.676], [2.355, 1.893, 7.937], [2.776, 7.391, 10.41], [4.167, 2.292, 9.728], [7.94, 2.203, 15.219], [8.192, 1.866, 5.882], [7.229, 2.704, 12.138], [2.261, 3.598, 5.953], [1.57, 7.203, 9.323], [8.988, 4.465, 5.726], [7.609, 7.566, 13.066], [8.256, 5.25, 11.197], [3.499, 2.859, 21.973], [6.541, 6.773, 16.719], [2.21, 4.612, 22.343], [5.19, 8.182, 17.192], [0.833, 4.611, 20.873], [-0.289, 9.861, 20.576], [7.491, 6.354, 20.382], [7.485, 9.856, 20.382], [8.576, 3.455, 16.11], [3.495, 9.859, 21.974], [6.407, 4.586, 18.695], [4.964, 6.36, 20.575], [4.65, 8.109, 22.394], [6.37, 8.16, 18.81], [2.237, 9.859, 20.39], [4.994, 1.024, 17.039], [3.558, 4.52, 18.326], [-0.222, 4.642, 16.886], [9.218, 6.396, 16.683], [7.455, 8.108, 22.334], [8.858, 1.292, 18.083], [6.586, 2.103, 16.185], [0.832, 8.112, 20.875], [8.861, 8.046, 18.632], [2.204, 1.109, 22.345], [2.496, 9.829, 18.295], [6.314, 1.205, 18.682], [3.501, 6.359, 21.971], [1.136, 1.425, 14.685], [6.084, 4.61, 20.868], [3.537, 2.461, 16.399], [9.896, 8.112, 22.398], [4.651, 4.61, 22.396], [2.207, 8.112, 22.346], [0.95, 2.828, 16.891], [1.052, 4.73, 18.662], [8.744, 9.859, 21.966], [2.241, 6.363, 20.39], [-0.287, 2.861, 20.577], [4.96, 9.861, 20.578], [2.976, 5.144, 14.804], [8.746, 2.86, 21.966], [2.086, 3.326, 15.125], [-0.076, 0.874, 16.753], [4.647, 1.11, 22.398], [2.508, 2.83, 18.302], [7.454, 1.112, 22.331], [9.894, 1.11, 22.395], [-0.208, 8.05, 17.245], [9.052, 1.052, 15.23], [7.457, 4.612, 22.344], [6.362, 9.865, 16.834], [6.077, 1.111, 20.866], [7.488, 2.868, 20.383], [7.789, 9.914, 18.265], [-0.284, 6.362, 20.582], [9.898, 4.608, 22.397], [1.087, 0.963, 18.646], [0.83, 1.111, 20.873], [8.745, 6.358, 21.969], [3.655, 1.088, 18.573], [2.2, 7.732, 14.537], [6.08, 8.111, 20.865], [1.363, 6.367, 16.661], [2.657, 6.242, 18.387], [3.688, 8.127, 18.629], [1.125, 8.094, 18.744], [2.239, 2.857, 20.391], [7.68, 6.279, 18.27], [4.961, 2.861, 20.577], [7.559, 2.974, 18.165], [9.219, 9.655, 16.824], [3.856, 9.859, 16.607], [9.266, 9.821, 13.875], [3.791, 6.809, 16.537], [0.452, 4.477, 14.972], [4.551, 1.503, 11.551], [5.785, 3.167, 10.025], [0.422, 6.756, 12.975], [1.185, 9.705, 16.66], [4.402, 0.408, 9.358], [7.706, 6.645, 15.308], [2.408, 9.533, 15.144], [4.656, 5.14, 12.875], [8.885, 4.499, 18.398]]}, "run_times": ["melt and quench of 2 cells with the learned potential PET-MAD, 64 runs (157 atoms): 1,957 to 4,808 s each on 4 vCPUs (AMD EPYC, Intel Xeon).", "r²SCAN relaxation, 126 runs (157 atoms): 85 to 944 s each on 16 vCPUs (AMD EPYC, Intel Xeon).", "HSE06 single point, 4 runs (157 atoms): 383 to 562 s each on 16 vCPUs (AMD EPYC)."]}